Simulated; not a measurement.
{"formula": "CdZnGe2P4", "space_group": "I-4", "property": "surface energy and band edges", "of": {"face": "(0 0 1)", "terminations": ["half a plane of P, with ZnGe at 1.30 Å beneath it as cut", "half a plane of P, with CdGe at 1.41 Å beneath it as cut"]}, "method": {"name": "r²SCAN on a slab, with HSE06 for the band edges that are marked so", "program": "dft", "known_error": "In our tests on ten faces, ionisation energies were on average 0.4 eV off in HSE06 and 0.8 in r²SCAN, and up to 1.1 and 1.7 too low (MgO), and seven faces' affinities 0.3 and 0.4 eV off on average, and up to 0.9 and 1.2; the surface energy is untested."}, "notes": ["The band edges are the crystal's own, and leave out the face's states in the gap, which either side may hold.", "The cut leaves half of one plane on each side, and a face that ends in a whole plane can have very different values.", "The cut breaks 6.4 Ge–P (2.33 to 2.35 Å), 3.2 Cd–P (2.53 Å) and 3.2 Zn–P (2.39 Å) bonds per nm², for the two new faces together.", "The slab's two sides differ, so its energy and stress are their means, and any pair of numbers is in the order of the terminations.", "The slab is bare and stoichiometric. A learned potential (PET-OMat) chose its cut and starting positions, from which r²SCAN relaxed it, with its middle held. A reconstruction may have been missed.", "The remaining notes are on the crystal's structure and ground state.", "The gap in r²SCAN is typically 20 to 30% too narrow, by our tests."], "caution": "Some of these results are doubtful; see the notes after them.", "structure": {"cell": {"a": 5.594, "c": 10.817}, "sites": [["Cd", "2a", 0, 0, 0], ["Zn", "2c", 0, 0.5, 0.25], ["Ge", "2b", 0, 0, 0.5], ["Ge", "2d", 0, 0.5, 0.75], ["P", "8g", 0.2311, 0.2379, 0.6302]], "relaxed_in": "r²SCAN", "starting_structure": "a calculated one from the Open Quantum Materials Database", "slab": {"atoms": 64, "thickness_A": 21.6, "surface_cell": {"a": 5.59, "b": 11.19, "gamma": 90.0}}}, "values": {"mean_surface_energy_J_per_m2": 0.89, "ionisation_energy_eV": [5.62, 5.53], "electron_affinity_eV": [4.26, 4.17], "ionisation_energy_hse06_eV": [5.87, 5.78], "electron_affinity_hse06_eV": [4.03, 3.93], "filled_surface_states_above_valence_top_eV": 0.13, "empty_surface_states_below_conduction_bottom_eV": 0.51, "mean_tensile_surface_stress_averaged_over_directions_N_per_m": 1.2, "outer_atoms_move_out_from_slab_middle_A": [{"P": 0.05}, {"P": 0.12}]}, "ground_state": {"method": "r²SCAN", "program": "dft", "energy_above_hull_meV_per_atom": 12, "magnetic_order": "none"}, "notes_on_the_results": {"notes": ["Relaxing forms new P–P bonds of 2.23 Å.", "Another cut of this face, which the learned potential puts about as low or lower, wasn't calculated to the end or failed a check."]}, "run_times": {"this_property": ["The learned potential PET-OMat, first guess at the structure, which DFT may not use (8 atoms): 10 s on 4 vCPUs (AMD EPYC).", "The learned potential PET-OMat, screening and relaxations of candidate slabs, 3 runs (at most 128 atoms): from 64 s (1 face) to 3.6 min (14 faces) on 16 vCPUs, summing to 5.8 min.", "r²SCAN relaxation in a fixed cell, 6 runs (cell with vacuum): from 18 s (32 atoms, 6 k-points, 6 steps) to 80 s (64 atoms, 8 k-points, 5 steps) on 16 vCPUs (AMD EPYC), summing to 4.6 min.", "r²SCAN single point, 8 runs: from 6 s (8 atoms, 63 k-points) to 49 s (32 atoms, 6 k-points, cell with vacuum) on 4 vCPUs (AMD EPYC), summing to 3.4 min.", "r²SCAN single point, 11 runs: from 18 s (32 atoms, 16 k-points, cell with vacuum) to 94 s (64 atoms, 18 k-points, cell with vacuum) on 16 vCPUs (AMD EPYC), summing to 7.4 min.", "r²SCAN single point with band energies, 3 runs (cell with vacuum): from 53 s (40 atoms, 9 k-points, bands at 20 k-points) to 3.0 min (64 atoms, 18 k-points, bands at 22 k-points) on 16 vCPUs (AMD EPYC), summing to 5.0 min.", "r²SCAN single point with band energies, 2 runs (8 atoms, bands at 1 k-point): 10 s (4×4×4 k-mesh) and 12 s (5×5×5 k-mesh) on 4 vCPUs (AMD EPYC).", "HSE06 single point with band energies (8 atoms, 5×5×5 k-mesh, bands at 2 k-points): 27 s on 16 vCPUs (AMD EPYC).", "HSE06 single point, 3 runs (cell with vacuum): from 2.4 min (24 atoms, 4 k-points) to 29 min (48 atoms, 6 k-points) on 16 vCPUs (AMD EPYC), summing to 42 min.", "Together these used 18 vCPU-hours.", "These runs were for 4 cuts of its faces together."]}}